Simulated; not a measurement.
{"formula": "ScNi2", "space_group": "Fd-3m", "property": "relaxed structure and ground state", "method": {"name": "PBE", "program": "VASP 6.6.1", "in_general": "The crystal is relaxed with density functional theory in VASP, a plane-wave PAW code, using PBE, a GGA functional, with spin. DFT starts from a learned potential's guess (PET-MAD or PET-OMat) where that lies near the starting structure, and from the starting structure too where the guess goes far. A few collinear magnetic orders are tried wherever a moment survives, and the relaxation keeps the starting symmetry unless such an order lowers it. All this is at 0 K, for perfectly ordered crystals, without zero-point energy, spin–orbit coupling, a Hubbard U or long-range dispersion forces. VASP gives the energies, forces and stresses, and our own optimiser moves the atoms and the cell, with the stress corrected for the finite cutoff."}, "structure": {"origin_choice": 2, "cell": {"a": 6.916}, "sites": [["Sc", "8a", 0.125, 0.125, 0.125], ["Ni", "16d", 0.5, 0.5, 0.5]], "relaxed_in": "PBE", "starting_structure": "a measured one from the Crystallography Open Database", "before_relaxation": {"space_group": "Fd-3m", "origin_choice": 2, "cell": {"a": 6.906}, "sites": [["Sc", "8a", 0.125, 0.125, 0.125], ["Ni", "16d", 0.5, 0.5, 0.5]]}}, "values": {"volume_Å3_per_atom": 13.78, "density_g_per_cm3": 6.52, "formation_energy_eV_per_atom": -0.528, "band_gap_eV": 0.0, "magnetic_order": "none"}, "measured": ["Measured at an unlisted temperature: a = 6.906 Å (Izvestiya Akademii Nauk SSSR, Metally, page 203, 1984; COD 1522484). The relaxed volume is 0.4% larger."], "notes_on_the_results": {"notes": ["Relaxed ScNi₂: space group Fd-3m, 6 atoms in the primitive cell, 13.78 Å³ per atom, 6.52 g/cm³", "Neighbours: Sc has 12 Ni at 2.87 Å and 4 Sc at 2.99 Å. Ni has 6 Ni at 2.45 Å and 6 Sc at 2.87 Å [icosahedron].", "Formation energy: −0.528 eV per atom, from hcp Sc (space group P6_3/mmc) and ferromagnetic fcc Ni (space group Fm-3m).", "Magnetism: no moments. No lower state came from starting with parallel spins.", "Band gap (PBE): none, so it is a metal. The density of states at the Fermi level, averaged over about 0.1 eV, is 0.71 per eV per atom."]}, "run_times": {"this_calculation": ["VASP, PBE single point, 4 runs (6 atoms): from 23 s (7×7×7 k-mesh, light settings) to 35 s (8×8×8 k-mesh) on 16 vCPUs, summing to 2.0 min.", "The learned potential PET-OMat, finite-difference Hessian to precondition DFT's relaxation (6 atoms): 14 s on 4 vCPUs (AMD EPYC).", "VASP, PBE relaxation (6 atoms, 6×6×6 k-mesh, 2 steps): 51 s on 16 vCPUs (AMD EPYC).", "VASP, PBE single point with band energies (6 atoms, 8×8×8 k-mesh, bands at 68 k-points): 2.4 min on 16 vCPUs (AMD EPYC).", "Together these used 84 vCPU-minutes."]}}